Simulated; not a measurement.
{"formula": "BaScBSe4", "space_group": "P2_1/m", "property": "relaxed structure and formation energy", "method": {"name": "r²SCAN", "program": "dft", "known_error": "On compounds other than oxides and halides in our tests, it missed measured formation enthalpies by 0.06 eV per atom and volumes by 1.6% on average. Its competing phases and elements may have used any of our builds. Put on one zero, their energies agreed within 0.13 meV per atom in nine of ten, but about one magnetic run in fifty ended in another state."}, "notes": ["A learned potential took the relaxation's first steps, and DFT finished it. No distortion of lower symmetry was looked for, except any that an order of spins or orbitals brings, so the crystal may be unstable against one.", "The hull is built from a list of measured and predicted phases of these elements, in the same method. Most of those were relaxed by a learned potential and then loosely by DFT, which in a few left the potential's cell as it was.", "In our tests the cohesive energies of 22 transition metals missed by 0.4 eV per atom on average, and a compound carries its elements' errors in proportion.", "A label such as Se1 counts that element's sites, in the structure's order.", "Our list of phases has no other structure of this formula, so none was compared.", "The gap in r²SCAN is typically 20 to 30% too narrow, by our tests."], "structure": {"cell": {"a": 6.288, "b": 6.702, "c": 8.496, "beta": 108.19}, "sites": [["Ba", "2e", 0.2374, 0.25, 0.4339], ["Sc", "2e", 0.2676, 0.25, 0.9458], ["B", "2e", 0.7139, 0.25, 0.8271], ["Se", "2e", 0.9008, 0.25, 0.6615], ["Se", "2e", 0.9251, 0.25, 0.0651], ["Se", "4f", 0.4979, 0.506, 0.2108]], "relaxed_in": "r²SCAN", "before_relaxation": {"source": "a calculated one from the Alexandria database", "space_group": "P2_1/m", "cell": {"a": 6.336, "b": 6.718, "c": 8.55, "beta": 107.91}, "sites": [["Ba", "2e", 0.2359, 0.25, 0.4334], ["Sc", "2e", 0.2665, 0.25, 0.9459], ["B", "2e", 0.7138, 0.25, 0.8271], ["Se", "2e", 0.9024, 0.25, 0.6632], ["Se", "2e", 0.9227, 0.25, 0.0647], ["Se", "4f", 0.4971, 0.5059, 0.2105]]}}, "values": {"formation_energy_eV_per_atom": -1.413, "energy_above_hull_meV_per_atom": 85, "cohesive_energy_eV_per_atom": 4.61, "band_gap_eV": 1.33, "gap_is_direct": false, "least_direct_gap_eV": 1.48, "density_g_per_cm3": 4.97, "volume_Å3_per_atom": 24.3, "magnetic_order": "none", "dimensions_of_bonding": 3, "is_polar": false, "nearest_neighbours_Å": {"B–Se": 2.04, "Sc–Se": 2.65, "Ba–Se": 3.14}, "neighbours": {"Ba": "8 Se at 3.14 to 3.49 Å [1 more Se at 4.01 Å]", "Sc": "8 Se (6 at 2.65 to 2.84 and 2 at 3.55 Å) [1 more Se at 3.94 Å]", "B": "4 Se (1 at 2.04, 2 at 2.07 and 1 at 2.10 Å)", "Se1": "1 B at 2.10 Å, 1 Sc at 2.77 Å (B–Se–Sc 84°) and 3 Ba (1 at 3.28 and 2 at 3.49 Å)", "Se2": "1 B at 2.04 Å, 3 Sc (1 at 2.65 and 2 at 3.55 Å) and 1 Ba at 3.14 Å", "Se3": "1 B at 2.07 Å, 2 Sc at 2.80 and 2.84 Å and 2 Ba at 3.34 and 3.38 Å"}, "shortest_distances_of_other_pairs_Å": {"Sc–B": 3.26, "Ba–B": 3.73}, "lowest_mixture_of_other_formulas": [{"formula": "BaB2Se4", "space_group": "Cc", "share_of_atoms": 0.5, "formation_energy_eV_per_atom": -0.87, "structure_is_by_analogy": true}, {"formula": "BaSc2Se4", "space_group": "Pnma", "share_of_atoms": 0.5, "formation_energy_eV_per_atom": -2.126, "structure_is_by_analogy": true}], "energy_above_that_mixture_meV_per_atom": 85}, "notes_on_the_results": {"notes": ["Through its 8 Se, Ba shares faces with 2 Sc, edges with 4 Ba, 2 Sc and 3 B, and corners with 2 Ba, 4 Sc and 2 B. Through its 8 Se, Sc shares faces with 2 Ba, edges with 2 Ba, 4 Sc and 4 B, and corners with 4 Ba and 2 Sc. Through its 4 Se, B shares edges with 3 Ba and 4 Sc, and corners with 2 Ba.", "The formation energy is relative to bcc Ba, hcp Sc (ferromagnetic in r²SCAN, unlike the real metal; the moments lower that metal by about 40 meV per Sc atom), α-rhombohedral B and trigonal Se.", "No moments survive from a start with parallel spins.", "The band gap is indirect, from Γ to a point near k = (0.4, 0, −0.07). The least direct gap lies at a point near k = (0.28, 0, −0.08). Here k is in the reciprocal axes of the conventional cell."]}, "run_times": {"relaxation_and_ground_state": ["The learned potential PET-MAD, first guess at the structure, which DFT may not use (14 atoms): 12 s on 4 vCPUs (AMD EPYC).", "r²SCAN single point (14 atoms, 30 k-points, spin-polarised): 19 s on 4 vCPUs (AMD EPYC).", "r²SCAN single point (14 atoms, 120 k-points): 9 s on 16 vCPUs (AMD EPYC).", "r²SCAN relaxation (14 atoms, 30 k-points, 6 steps): 10 s on 16 vCPUs (AMD EPYC).", "r²SCAN single point with band energies (14 atoms, 30 k-points, bands at 87 k-points): 15 s on 16 vCPUs (AMD EPYC).", "r²SCAN single point with band energies, 3 runs (14 atoms, 30 k-points): from 11 s (bands at 11 k-points) to 18 s (bands at 22 k-points) on 4 vCPUs (AMD EPYC), summing to 47 s.", "Together these used 14 vCPU-minutes."]}}